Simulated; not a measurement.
{"formula": "ZrSnSe4", "space_group": "Imm2", "property": "electronic permittivity and Born charges", "method": {"name": "HSE06 perturbation theory, with the ions held, on the structure from r²SCAN+rVV10", "program": "dft", "known_error": "In our tests of HSE06 on 19 crystals without moments, the electronic permittivity was typically 2% from the measured one, and at worst 35% too low."}, "notes": ["Those differ slightly, which adds to the error of any difference between the runs, and can by itself fail a check.", "The structure's stability wasn't tested in HSE06.", "The values leave out spin–orbit coupling."], "caution": "Some of these results are doubtful; see the notes after them.", "values": {"electronic_permittivity": null, "refractive_index": null, "principal_refractive_indices": null, "birefringence": null, "reflectance_below_the_gap": null, "electronic_polarisability_Å3_per_formula_unit": null, "electronic_permittivity_tensor": null, "born_charges_e": null}, "structure": {"cell": {"a": 3.801, "b": 5.611, "c": 14.906}, "sites": [["Zr", "2a", 0, 0, 0], ["Sn", "2a", 0, 0, 0.317], ["Se", "2b", 0, 0.5, 0.3698], ["Se", "2b", 0, 0.5, 0.946], ["Se", "4d", 0, 0.2901, 0.6108]], "relaxed_in": "r²SCAN+rVV10", "starting_structure": "a calculated one, made by putting other elements into a structure from the Materials Project or the Crystallography Open Database and relaxing it with the learned potential PET-OMat"}, "ground_state": {"method": "r²SCAN+rVV10", "program": "dft", "energy_above_hull_meV_per_atom": 58, "magnetic_order": "none"}, "notes_on_the_results": {"notes": ["The numbers that follow are only as calculated, and are too unsure to count as results. The response to a field didn't converge with the k-points of our usual mesh, and no finer one was run.", "Electronic permittivity ε∞, with the ions held: 9.17 along a, 9.89 along b and 6.69 along c, with a mean of 8.59. Well below the gap and above the vibrations, the mean gives a refractive index of 2.930, and the birefringence is 0.558. Light that passes straight through the layers has indices of 3.029 and 3.145, which differ by 0.116.", "Born charges in e, as means over directions: Zr +3.69 (principal values +2.23, +2.97 and +5.89), Sn +3.11 (principal values +2.49, +2.58 and +4.26), Se1 −2.69 (principal values −3.65, −2.88 and −1.54), Se2 −2.14 (principal values −2.86, −2.10 and −1.46), Se3 −0.99 (principal values −1.74, −1.22 and −0.01).", "Where the gap without exact exchange is narrow or closed, as it is here, HSE06's electronic permittivity can be far off.", "The remaining notes are on the crystal's structure and ground state.", "In r²SCAN+rVV10, a gap as narrow as this crystal's is often half the real one, or less."]}, "run_times": {"this_property": ["HSE06 single point (6 atoms, 48 k-points): 30 s on 16 vCPUs (Intel Xeon).", "HSE06 DFPT permittivity and Born charges with their ground state (6 atoms, 48 k-points): 6.7 min on 16 vCPUs (AMD EPYC).", "r²SCAN DFPT permittivity and Born charges with their ground state (6 atoms, 48 k-points): 2.9 min on 4 vCPUs (Intel Xeon).", "r²SCAN DFPT permittivity and Born charges with their ground state (6 atoms, 200 k-points, 1,350-point k-mesh for the density and further k-points of its own for the field's response): 81 s on 16 vCPUs (AMD EPYC).", "Together these used 2.5 vCPU-hours."]}}